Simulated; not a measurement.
{"formula": "BiCu2AlSe4", "space_group": "I-42m", "property": "second-order optical susceptibility", "method": {"name": "r²SCAN perturbation theory to third order, for the electrons at low frequency with the ions held, on the structure from r²SCAN+rVV10", "program": "The DFT code, with our own scripts for the figures over directions", "known_error": "In our tests on CdTe, ZnGeP₂, GaAs and ZnO, whose gaps in r²SCAN are under 1.5 eV, the largest entries were 1.2, 1.2, 1.35 and 3.2 times those measured with infrared light (ZnO's by Zu et al., arXiv:2304.14532), and a smaller entry was far rougher."}, "notes": ["The response has local fields but no excitons, and keeps r²SCAN's own gap, which is about 0.4 eV on its k-mesh, though a mesh can miss the band edges.", "d is half of χ⁽²⁾, in Voigt's notation with x, y and z along a, b and c. Symmetry, and Kleinman's at low frequency, gives the entries that aren't listed, and all change sign in the inverted crystal.", "A powder's d is Kurtz and Perry's root mean square over orientations, which ignores phase matching. The largest d is a size, without its sign.", "Copper's filled 3d levels lie too high in r²SCAN, which often makes the gap far too narrow, so the electrons' response may be several times too large.", "If spin–orbit coupling, which this response leaves out, makes the real gap narrower than r²SCAN's is without it, the electrons' response is probably larger, and if it closes or inverts the gap these values don't hold.", "The tests that give the known error had no compound of Bi.", "The remaining notes are on the crystal's structure and ground state.", "The ground state's two gaps alone don't show whether spin–orbit coupling has inverted the bands.", "r²SCAN+rVV10 puts Cu's and Ag's filled d levels too high, so such a compound's gap is typically 0.6 to 1.1 eV too narrow, and can close.", "With spin–orbit coupling a gap in r²SCAN+rVV10 is usually too narrow, unless the bands are inverted, so it needn't be nearer the real one than the gap without."], "structure": {"cell": {"a": 5.896, "c": 11.106}, "sites": [["Bi", "2a", 0, 0, 0], ["Cu", "4d", 0, 0.5, 0.25], ["Al", "2b", 0, 0, 0.5], ["Se", "8i", 0.2176, 0.2176, 0.359]], "relaxed_in": "r²SCAN+rVV10", "starting_structure": "a calculated one from the Alexandria database"}, "values": {"powder_d_pm_per_V": 37.4, "largest_d_with_pump_and_harmonic_polarised_alike_pm_per_V": 51.1, "light_polarised_for_that_d": "at θ = 55° from z and φ = 45° from x", "d_pm_per_V": {"d14": -44.3}, "refractive_indices_for_light_polarised": {"across c": 3.212, "along c": 2.924}, "miller_ratio_pm_per_V": 0.056}, "ground_state": {"method": "r²SCAN+rVV10", "program": "dft", "energy_above_hull_meV_per_atom": 87, "magnetic_order": "none"}, "notes_on_the_results": {"notes": ["Miller's ratio is the powder's d over the cube of the mean linear susceptibility. The run bounds its own numerical error at 0.20 pm/V in an entry of d."]}, "run_times": {"this_property": ["r²SCAN DFPT Raman tensors and χ⁽²⁾ with their ground state (8 atoms, 4×4×4 k-mesh, 7×7×7 k-mesh for the density and further k-points of its own for the field's response): 2.7 min on 16 vCPUs (AMD EPYC)."]}}